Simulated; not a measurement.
{"material": "amorphous Ta₀.₈Sr₀.₂O₂.₂ on GaN", "family": "amorphous insulators on GaN and silicon carbide", "design": {"channel": "GaN", "host": "Ta", "guest": "Sr", "share": 0.2, "nitrogen": 0}, "what": "one periodic stack of amorphous Ta₀.₈Sr₀.₂O₂.₂ and GaN(0001), with two interfaces", "formula": "Ga120Sr6Ta24H18N120O75", "method": "Quenched from the melt with the learned potential PET-MAD, and partly relaxed in r²SCAN with the channel's inner planes held. The barriers use this stack's line-up, HSE06 edges for the channel, and dielectric-dependent PBE0 edges for the vibrating glass. The channel is two mirrored halves, whose backs are capped with hydrogen and face each other across a gap.", "check_against_measurements": {"summary": "Barriers for holes were compared with 18 photoemission values from three groups, mostly of simple oxides on GaN. A change of insulator within one group's values was 0.63 eV off, against 1.03 eV for predicting no change, but among the metal oxides alone it was hardly better than predicting no change. Barriers for electrons failed the same check (1.6 eV off, no better than no change), and oxynitrides, the interface's own dipole and the other properties are unchecked.", "properties": {"barrier for holes": {"bar": "missed, with an error in a change of 0.63 eV, where 0.5 was allowed and predicting no change gives 1.03", "least_change_taken_as_resolved": "0.65 eV"}}, "failed": {"barrier for electrons": "an error in a change of 1.63 eV, against a bar of 0.50 and 1.60 for predicting no change"}}, "known_limit": "Against 12 measured cases on GaN and SiC, ten of this method's conduction edges were within about 0.8 eV, as often high as low. MgO's was about 3 eV too low, and that of an oxide of Al and Ti 1.5 eV too high. So a change in the barrier for electrons between insulators was no better than predicting none.", "caveats": ["By our own rule, a cell is partly crystallised if its cations' strongest Bragg peak is over half a perfect crystal's. Glassy ones have 0.15 to 0.4 of it, and some lie between.", "The hybrid's gaps of these glasses can miss those of real films by about 2 eV either way. Silica's is 9.9 eV against a measured 8.9 (Afanas'ev and Stesmans, 2000), and MgO's barriers on GaN are 2.3 eV for holes and 0.1 for electrons, against a measured 1.2 and 2.8 (Supardan and colleagues, 2019)."], "against_photoemission": "This very pair wasn't compared. In the check's Ta₂O₅ on GaN, the insulator's conduction edge over the channel's valence edge is 0.78 eV above one group's measured value, and the barrier for holes is 0.44 eV above one group's measured value. This design may miss by another amount.", "quench_ps": 13.8, "partly_crystallised": false, "strongest_bragg_peak_of_the_cations": 0.246, "barriers_ev": {"electrons": 1.839, "holes": 0.907}, "r2scan_gap_at_one_k_point_ev": 2.094, "largest_force_left_ev_angstrom": 0.122, "structure_from_learned_potential": {"lattice_angstrom": [[9.567, 5.524, 0.0], [-9.567, 5.524, 0.0], [0.0, 0.0, 46.188]], "sites_fractional": [["Ga", 0.9993, 0.5049, 0.608], ["Ga", 0.1652, 0.8397, 0.6077], ["Ga", 0.9977, 0.004, 0.6082], ["Ga", 0.1665, 0.3404, 0.6091], ["Ga", 0.3316, 0.6659, 0.6065], ["Ga", 0.3375, 0.1721, 0.6073], ["Ga", 0.5028, 0.5073, 0.6074], ["Ga", 0.6731, 0.8369, 0.6042], ["Ga", 0.4981, 0.9936, 0.6102], ["Ga", 0.6671, 0.3316, 0.6073], ["Ga", 0.8334, 0.6698, 0.6049], ["Ga", 0.8356, 0.1688, 0.6081], ["N", 0.1658, 0.6724, 0.594], ["N", 0.3378, 0.0037, 0.5944], ["N", 0.1687, 0.1728, 0.5947], ["N", 0.3327, 0.5004, 0.5934], ["N", 0.5008, 0.8318, 0.5937], ["N", 0.5031, 0.3381, 0.5943], ["N", 0.6677, 0.6673, 0.5913], ["N", 0.8374, 0.0069, 0.5921], ["N", 0.6636, 0.1617, 0.5952], ["N", 0.8326, 0.5003, 0.5931], ["N", 0.9988, 0.8385, 0.5932], ["N", 0.0002, 0.3389, 0.594], ["Ga", 0.166, 0.6673, 0.5515], ["Ga", 0.3346, 0.0005, 0.5518], ["Ga", 0.1668, 0.1678, 0.552], ["Ga", 0.333, 0.4994, 0.5513], ["Ga", 0.4999, 0.8335, 0.5513], ["Ga", 0.5006, 0.3342, 0.5516], ["Ga", 0.6665, 0.6662, 0.5502], ["Ga", 0.8348, 0.0016, 0.5507], ["Ga", 0.6661, 0.1651, 0.5521], ["Ga", 0.8335, 0.4997, 0.5511], ["Ga", 0.0001, 0.8346, 0.5511], ["Ga", 0.0002, 0.334, 0.5517], ["N", 0.0, 0.5, 0.5374], ["N", 0.1667, 0.8333, 0.5374], ["N", 0.0, 0.0, 0.5374], ["N", 0.1667, 0.3333, 0.5374], ["N", 0.3333, 0.6667, 0.5374], ["N", 0.3333, 0.1667, 0.5374], ["N", 0.5, 0.5, 0.5374], ["N", 0.6667, 0.8333, 0.5374], ["N", 0.5, 0.0, 0.5374], ["N", 0.6667, 0.3333, 0.5374], ["N", 0.8333, 0.6667, 0.5374], ["N", 0.8333, 0.1667, 0.5374], ["Ga", 0.0, 0.5, 0.495], ["Ga", 0.1667, 0.8333, 0.495], ["Ga", 0.0, 0.0, 0.495], ["Ga", 0.1667, 0.3333, 0.495], ["Ga", 0.3333, 0.6667, 0.495], ["Ga", 0.3333, 0.1667, 0.495], ["Ga", 0.5, 0.5, 0.495], ["Ga", 0.6667, 0.8333, 0.495], ["Ga", 0.5, 0.0, 0.495], ["Ga", 0.6667, 0.3333, 0.495], ["Ga", 0.8333, 0.6667, 0.495], ["Ga", 0.8333, 0.1667, 0.495], ["N", 0.1667, 0.6667, 0.4811], ["N", 0.3333, 1.0, 0.4811], ["N", 0.1667, 0.1667, 0.4811], ["N", 0.3333, 0.5, 0.4811], ["N", 0.5, 0.8333, 0.4811], ["N", 0.5, 0.3333, 0.4811], ["N", 0.6667, 0.6667, 0.4811], ["N", 0.8333, 1.0, 0.4811], ["N", 0.6667, 0.1667, 0.4811], ["N", 0.8333, 0.5, 0.4811], ["N", 0.0, 0.8333, 0.4811], ["N", 1.0, 0.3333, 0.4811], ["Ga", 0.1667, 0.6667, 0.4388], ["Ga", 0.3333, 1.0, 0.4388], ["Ga", 0.1667, 0.1667, 0.4388], ["Ga", 0.3333, 0.5, 0.4388], ["Ga", 0.5, 0.8333, 0.4388], ["Ga", 0.5, 0.3333, 0.4388], ["Ga", 0.6667, 0.6667, 0.4388], ["Ga", 0.8333, 1.0, 0.4388], ["Ga", 0.6667, 0.1667, 0.4388], ["Ga", 0.8333, 0.5, 0.4388], ["Ga", 0.0, 0.8333, 0.4388], ["Ga", 1.0, 0.3333, 0.4388], ["N", 0.0, 0.5, 0.4249], ["N", 0.1667, 0.8333, 0.4249], ["N", 0.0, 0.0, 0.4249], ["N", 0.1667, 0.3333, 0.4249], ["N", 0.3333, 0.6667, 0.4249], ["N", 0.3333, 0.1667, 0.4249], ["N", 0.5, 0.5, 0.4249], ["N", 0.6667, 0.8333, 0.4249], ["N", 0.5, 0.0, 0.4249], ["N", 0.6667, 0.3333, 0.4249], ["N", 0.8333, 0.6667, 0.4249], ["N", 0.8333, 0.1667, 0.4249], ["Ga", 0.0, 0.5, 0.3825], ["Ga", 0.1667, 0.8333, 0.3825], ["Ga", 0.0, 0.0, 0.3825], ["Ga", 0.1667, 0.3333, 0.3825], ["Ga", 0.3333, 0.6667, 0.3825], ["Ga", 0.3333, 0.1667, 0.3825], ["Ga", 0.5, 0.5, 0.3825], ["Ga", 0.6667, 0.8333, 0.3825], ["Ga", 0.5, 0.0, 0.3825], ["Ga", 0.6667, 0.3333, 0.3825], ["Ga", 0.8333, 0.6667, 0.3825], ["Ga", 0.8333, 0.1667, 0.3825], ["N", 0.1667, 0.6667, 0.3687], ["N", 0.3333, 1.0, 0.3687], ["N", 0.1667, 0.1667, 0.3687], ["N", 0.3333, 0.5, 0.3687], ["N", 0.5, 0.8333, 0.3687], ["N", 0.5, 0.3333, 0.3687], ["N", 0.6667, 0.6667, 0.3687], ["N", 0.8333, 1.0, 0.3687], ["N", 0.6667, 0.1667, 0.3687], ["N", 0.8333, 0.5, 0.3687], ["N", 0.0, 0.8333, 0.3687], ["N", 1.0, 0.3333, 0.3687], ["H", 0.3333, 1.0, 0.3466], ["H", 0.1667, 0.1667, 0.3466], ["H", 0.3333, 0.5, 0.3466], ["H", 0.5, 0.8333, 0.3466], ["H", 0.6667, 0.6667, 0.3466], ["H", 0.6667, 0.1667, 0.3466], ["H", 0.8333, 0.5, 0.3466], ["H", 0.0, 0.8333, 0.3466], ["H", 1.0, 0.3333, 0.3466], ["Ga", 1.0, 0.4998, 0.9992], ["Ga", 0.1647, 0.8347, 0.9985], ["Ga", 0.9971, 0.9973, 0.0015], ["Ga", 0.1647, 0.3346, 0.0017], ["Ga", 0.3324, 0.6686, 0.0001], ["Ga", 0.3266, 0.167, 0.0022], ["Ga", 0.5023, 0.5042, 0.9996], ["Ga", 0.6675, 0.835, 0.0009], ["Ga", 0.499, 0.9995, 0.0012], ["Ga", 0.6655, 0.3348, 0.0016], ["Ga", 0.8344, 0.6691, 0.9982], ["Ga", 0.833, 0.169, 0.0002], ["N", 0.1658, 0.6685, 0.0128], ["N", 0.3307, 0.0004, 0.0137], ["N", 0.1623, 0.1663, 0.0149], ["N", 0.3334, 0.5014, 0.0135], ["N", 0.499, 0.8344, 0.0143], ["N", 0.4966, 0.3349, 0.0139], ["N", 0.6696, 0.6682, 0.0139], ["N", 0.8328, 0.0021, 0.0138], ["N", 0.6653, 0.1676, 0.0142], ["N", 0.8333, 0.5017, 0.0128], ["N", 0.9987, 0.8321, 0.0141], ["N", 0.9993, 0.3351, 0.0147], ["Ga", 0.1665, 0.667, 0.0556], ["Ga", 0.3325, 0.9993, 0.0562], ["Ga", 0.1659, 0.1665, 0.0569], ["Ga", 0.3338, 0.5004, 0.0561], ["Ga", 0.4999, 0.8333, 0.0564], ["Ga", 0.4996, 0.3341, 0.0564], ["Ga", 0.6678, 0.6668, 0.056], ["Ga", 0.8333, 0.0004, 0.0562], ["Ga", 0.6668, 0.1667, 0.0564], ["Ga", 0.834, 0.501, 0.0557], ["Ga", 0.9998, 0.8326, 0.0561], ["Ga", 0.9998, 0.3338, 0.0565], ["N", 0.0, 0.5, 0.0701], ["N", 0.1667, 0.8333, 0.0701], ["N", 0.0, 0.0, 0.0701], ["N", 0.1667, 0.3333, 0.0701], ["N", 0.3333, 0.6667, 0.0701], ["N", 0.3333, 0.1667, 0.0701], ["N", 0.5, 0.5, 0.0701], ["N", 0.6667, 0.8333, 0.0701], ["N", 0.5, 0.0, 0.0701], ["N", 0.6667, 0.3333, 0.0701], ["N", 0.8333, 0.6667, 0.0701], ["N", 0.8333, 0.1667, 0.0701], ["Ga", 0.0, 0.5, 0.1125], ["Ga", 0.1667, 0.8333, 0.1125], ["Ga", 0.0, 0.0, 0.1125], ["Ga", 0.1667, 0.3333, 0.1125], ["Ga", 0.3333, 0.6667, 0.1125], ["Ga", 0.3333, 0.1667, 0.1125], ["Ga", 0.5, 0.5, 0.1125], ["Ga", 0.6667, 0.8333, 0.1125], ["Ga", 0.5, 0.0, 0.1125], ["Ga", 0.6667, 0.3333, 0.1125], ["Ga", 0.8333, 0.6667, 0.1125], ["Ga", 0.8333, 0.1667, 0.1125], ["N", 0.1667, 0.6667, 0.1263], ["N", 0.3333, 1.0, 0.1263], ["N", 0.1667, 0.1667, 0.1263], ["N", 0.3333, 0.5, 0.1263], ["N", 0.5, 0.8333, 0.1263], ["N", 0.5, 0.3333, 0.1263], ["N", 0.6667, 0.6667, 0.1263], ["N", 0.8333, 1.0, 0.1263], ["N", 0.6667, 0.1667, 0.1263], ["N", 0.8333, 0.5, 0.1263], ["N", 0.0, 0.8333, 0.1263], ["N", 1.0, 0.3333, 0.1263], ["Ga", 0.1667, 0.6667, 0.1687], ["Ga", 0.3333, 1.0, 0.1687], ["Ga", 0.1667, 0.1667, 0.1687], ["Ga", 0.3333, 0.5, 0.1687], ["Ga", 0.5, 0.8333, 0.1687], ["Ga", 0.5, 0.3333, 0.1687], ["Ga", 0.6667, 0.6667, 0.1687], ["Ga", 0.8333, 1.0, 0.1687], ["Ga", 0.6667, 0.1667, 0.1687], ["Ga", 0.8333, 0.5, 0.1687], ["Ga", 0.0, 0.8333, 0.1687], ["Ga", 1.0, 0.3333, 0.1687], ["N", 0.0, 0.5, 0.1825], ["N", 0.1667, 0.8333, 0.1825], ["N", 0.0, 0.0, 0.1825], ["N", 0.1667, 0.3333, 0.1825], ["N", 0.3333, 0.6667, 0.1825], ["N", 0.3333, 0.1667, 0.1825], ["N", 0.5, 0.5, 0.1825], ["N", 0.6667, 0.8333, 0.1825], ["N", 0.5, 0.0, 0.1825], ["N", 0.6667, 0.3333, 0.1825], ["N", 0.8333, 0.6667, 0.1825], ["N", 0.8333, 0.1667, 0.1825], ["Ga", 0.0, 0.5, 0.2249], ["Ga", 0.1667, 0.8333, 0.2249], ["Ga", 0.0, 0.0, 0.2249], ["Ga", 0.1667, 0.3333, 0.2249], ["Ga", 0.3333, 0.6667, 0.2249], ["Ga", 0.3333, 0.1667, 0.2249], ["Ga", 0.5, 0.5, 0.2249], ["Ga", 0.6667, 0.8333, 0.2249], ["Ga", 0.5, 0.0, 0.2249], ["Ga", 0.6667, 0.3333, 0.2249], ["Ga", 0.8333, 0.6667, 0.2249], ["Ga", 0.8333, 0.1667, 0.2249], ["N", 0.1667, 0.6667, 0.2388], ["N", 0.3333, 1.0, 0.2388], ["N", 0.1667, 0.1667, 0.2388], ["N", 0.3333, 0.5, 0.2388], ["N", 0.5, 0.8333, 0.2388], ["N", 0.5, 0.3333, 0.2388], ["N", 0.6667, 0.6667, 0.2388], ["N", 0.8333, 1.0, 0.2388], ["N", 0.6667, 0.1667, 0.2388], ["N", 0.8333, 0.5, 0.2388], ["N", 0.0, 0.8333, 0.2388], ["N", 1.0, 0.3333, 0.2388], ["H", 0.3333, 1.0, 0.2609], ["H", 0.1667, 0.1667, 0.2609], ["H", 0.3333, 0.5, 0.2609], ["H", 0.5, 0.8333, 0.2609], ["H", 0.6667, 0.6667, 0.2609], ["H", 0.6667, 0.1667, 0.2609], ["H", 0.8333, 0.5, 0.2609], ["H", 0.0, 0.8333, 0.2609], ["H", 1.0, 0.3333, 0.2609], ["O", 0.0381, 0.4206, 0.8233], ["O", 0.0139, 0.9944, 0.9612], ["Ta", 0.2009, 0.4183, 0.8181], ["Ta", 0.2464, 0.8494, 0.7269], ["O", 0.4763, 0.9367, 0.6496], ["Ta", 0.5265, 0.4152, 0.7635], ["O", 0.2883, 0.5419, 0.8539], ["O", 0.9118, 0.5018, 0.7727], ["O", 0.5934, 0.5475, 0.7952], ["O", 0.2797, 0.0851, 0.8065], ["O", 0.0339, 0.0501, 0.7449], ["O", 0.4575, 0.006, 0.8148], ["O", 0.8309, 0.3291, 0.9096], ["O", 0.6914, 0.3339, 0.6472], ["Ta", 0.1902, 0.0439, 0.6678], ["O", 0.0005, 0.4796, 0.9597], ["O", 0.1581, 0.1792, 0.69], ["O", 0.6601, 0.5162, 0.686], ["O", 0.4315, 0.8818, 0.7139], ["O", 0.8674, 0.0416, 0.7028], ["Ta", 0.876, 0.5746, 0.7417], ["Sr", 0.735, 0.4894, 0.9167], ["O", 0.3559, 0.6757, 0.9601], ["Ta", 0.285, 0.9095, 0.7956], ["Ta", 0.1691, 0.1109, 0.7747], ["O", 0.808, 0.5302, 0.8347], ["O", 0.2125, 0.9592, 0.7593], ["O", 0.4845, 0.5126, 0.7375], ["Ta", 0.6591, 0.5537, 0.8345], ["O", 0.6748, 0.4267, 0.7428], ["Ta", 0.1235, 0.156, 0.9378], ["O", 0.9976, 0.9635, 0.7976], ["O", 0.1231, 0.4442, 0.9059], ["O", 0.5855, 0.8072, 0.9051], ["O", 0.0165, 0.3427, 0.6942], ["Ta", 0.1423, 0.5094, 0.6743], ["Ta", 0.192, 0.1161, 0.8738], ["O", 0.2901, 0.5569, 0.6994], ["O", 0.6456, 0.2198, 0.8456], ["O", 0.5037, 0.3756, 0.8429], ["Ta", 0.5046, 0.6813, 0.9412], ["O", 0.7959, 0.9824, 0.8669], ["Ta", 0.8563, 0.8968, 0.7324], ["Sr", 0.4618, 0.7074, 0.7514], ["O", 0.0246, 0.0394, 0.6482], ["O", 0.5222, 0.1871, 0.9082], ["Ta", 0.9819, 0.1698, 0.6761], ["O", 0.3442, 0.1838, 0.6483], ["Ta", 0.4094, 0.7931, 0.6769], ["O", 0.8842, 0.4963, 0.7034], ["O", 0.4205, 0.5464, 0.9085], ["O", 0.7098, 0.8797, 0.752], ["Ta", 0.264, 0.435, 0.8872], ["Ta", 0.9591, 0.33, 0.9347], ["Ta", 0.8813, 0.9659, 0.8259], ["O", 0.4922, 0.0187, 0.961], ["Ta", 0.4852, 0.1932, 0.8281], ["O", 0.3167, 0.1693, 0.9601], ["Sr", 0.3878, 0.4013, 0.6892], ["O", 0.9879, 0.17, 0.9175], ["O", 0.3434, 0.252, 0.7581], ["O", 0.5211, 0.5378, 0.96], ["O", 0.1317, 0.0057, 0.911], ["O", 0.6532, 0.8256, 0.9616], ["O", 0.7364, 0.7712, 0.8357], ["O", 0.8567, 0.6796, 0.958], ["O", 0.5487, 0.743, 0.6871], ["O", 0.1579, 0.3697, 0.6492], ["O", 0.1482, 0.8363, 0.9588], ["Sr", 0.676, 0.1034, 0.8852], ["O", 0.8374, 0.0916, 0.8132], ["O", 0.3386, 0.1014, 0.8615], ["O", 0.9913, 0.5207, 0.6488], ["O", 0.3099, 0.548, 0.7926], ["O", 0.0742, 0.7002, 0.7338], ["O", 0.0313, 0.9965, 0.8541], ["O", 0.2111, 0.7264, 0.6878], ["O", 0.861, 0.1633, 0.6469], ["O", 0.1471, 0.307, 0.9617], ["O", 0.859, 0.7347, 0.7502], ["O", 0.73, 0.8404, 0.6414], ["Ta", 0.7258, 0.8035, 0.8831], ["Ta", 0.6781, 0.6999, 0.6684], ["O", 0.242, 0.9878, 0.7023], ["O", 0.3043, 0.6487, 0.6462], ["O", 0.8265, 0.6559, 0.6454], ["O", 0.9919, 0.6818, 0.9059], ["Ta", 0.4806, 0.1669, 0.9457], ["Sr", 0.0447, 0.6049, 0.8541], ["Sr", 0.805, 0.2934, 0.8011], ["O", 0.1579, 0.8895, 0.6453], ["O", 0.52, 0.549, 0.6459], ["O", 0.6627, 0.6044, 0.8766], ["O", 0.6337, 0.3268, 0.9612], ["Ta", 0.8013, 0.4957, 0.6679], ["O", 0.852, 0.8275, 0.9109], ["O", 0.2029, 0.2836, 0.8559], ["O", 0.3221, 0.8163, 0.7644], ["Ta", 0.0051, 0.8087, 0.9327], ["O", 0.1533, 0.2508, 0.7964], ["O", 0.8394, 0.1916, 0.9612], ["O", 0.1659, 0.7831, 0.8209], ["O", 0.564, 0.2852, 0.7933], ["O", 0.8215, 0.7914, 0.6967], ["O", 0.2642, 0.2653, 0.9064]]}, "structure_after_r2scan": {"lattice_angstrom": [[9.567, 5.524, 0.0], [-9.567, 5.524, 0.0], [0.0, 0.0, 46.188]], "sites_fractional": [["Ga", 0.999, 0.5021, 0.6082], ["Ga", 0.1648, 0.8369, 0.6073], ["Ga", 0.9972, 0.0009, 0.6081], ["Ga", 0.1661, 0.3374, 0.6087], ["Ga", 0.3317, 0.6637, 0.6063], ["Ga", 0.3366, 0.1685, 0.6078], ["Ga", 0.5023, 0.5049, 0.6073], ["Ga", 0.6728, 0.8342, 0.6041], ["Ga", 0.498, 0.991, 0.6102], ["Ga", 0.6665, 0.3294, 0.6071], ["Ga", 0.8331, 0.6668, 0.6051], ["Ga", 0.8357, 0.1663, 0.6086], ["N", 0.1656, 0.6696, 0.5941], ["N", 0.3379, 0.0014, 0.5944], ["N", 0.1685, 0.1699, 0.5948], ["N", 0.3326, 0.4983, 0.5932], ["N", 0.5006, 0.8297, 0.5936], ["N", 0.5018, 0.335, 0.5944], ["N", 0.6676, 0.6647, 0.5913], ["N", 0.8373, 0.0047, 0.5922], ["N", 0.6639, 0.1597, 0.5953], ["N", 0.8326, 0.4978, 0.5931], ["N", 0.9983, 0.8359, 0.5931], ["N", 0.9998, 0.3365, 0.594], ["Ga", 0.1659, 0.6669, 0.5516], ["Ga", 0.3347, 0.0005, 0.5519], ["Ga", 0.1669, 0.1675, 0.5521], ["Ga", 0.333, 0.4992, 0.5513], ["Ga", 0.4999, 0.8333, 0.5513], ["Ga", 0.5002, 0.3338, 0.5517], ["Ga", 0.6666, 0.6659, 0.5502], ["Ga", 0.8349, 0.0015, 0.5508], ["Ga", 0.6662, 0.1647, 0.5522], ["Ga", 0.8336, 0.4995, 0.5511], ["Ga", 0.9997, 0.8343, 0.5512], ["Ga", 0.0001, 0.3338, 0.5518], ["N", 0.0, 0.5, 0.5374], ["N", 0.1667, 0.8333, 0.5374], ["N", 0.0, 0.0, 0.5374], ["N", 0.1667, 0.3333, 0.5374], ["N", 0.3333, 0.6667, 0.5374], ["N", 0.3333, 0.1667, 0.5374], ["N", 0.5, 0.5, 0.5374], ["N", 0.6667, 0.8333, 0.5374], ["N", 0.5, 0.0, 0.5374], ["N", 0.6667, 0.3333, 0.5374], ["N", 0.8333, 0.6667, 0.5374], ["N", 0.8333, 0.1667, 0.5374], ["Ga", 0.0, 0.5, 0.495], ["Ga", 0.1667, 0.8333, 0.495], ["Ga", 0.0, 0.0, 0.495], ["Ga", 0.1667, 0.3333, 0.495], ["Ga", 0.3333, 0.6667, 0.495], ["Ga", 0.3333, 0.1667, 0.495], ["Ga", 0.5, 0.5, 0.495], ["Ga", 0.6667, 0.8333, 0.495], ["Ga", 0.5, 0.0, 0.495], ["Ga", 0.6667, 0.3333, 0.495], ["Ga", 0.8333, 0.6667, 0.495], ["Ga", 0.8333, 0.1667, 0.495], ["N", 0.1667, 0.6667, 0.4811], ["N", 0.3333, 1.0, 0.4811], ["N", 0.1667, 0.1667, 0.4811], ["N", 0.3333, 0.5, 0.4811], ["N", 0.5, 0.8333, 0.4811], ["N", 0.5, 0.3333, 0.4811], ["N", 0.6667, 0.6667, 0.4811], ["N", 0.8333, 1.0, 0.4811], ["N", 0.6667, 0.1667, 0.4811], ["N", 0.8333, 0.5, 0.4811], ["N", 0.0, 0.8333, 0.4811], ["N", 1.0, 0.3333, 0.4811], ["Ga", 0.1667, 0.6667, 0.4388], ["Ga", 0.3333, 1.0, 0.4388], ["Ga", 0.1667, 0.1667, 0.4388], ["Ga", 0.3333, 0.5, 0.4388], ["Ga", 0.5, 0.8333, 0.4388], ["Ga", 0.5, 0.3333, 0.4388], ["Ga", 0.6667, 0.6667, 0.4388], ["Ga", 0.8333, 1.0, 0.4388], ["Ga", 0.6667, 0.1667, 0.4388], ["Ga", 0.8333, 0.5, 0.4388], ["Ga", 0.0, 0.8333, 0.4388], ["Ga", 1.0, 0.3333, 0.4388], ["N", 0.0, 0.5, 0.4249], ["N", 0.1667, 0.8333, 0.4249], ["N", 0.0, 0.0, 0.4249], ["N", 0.1667, 0.3333, 0.4249], ["N", 0.3333, 0.6667, 0.4249], ["N", 0.3333, 0.1667, 0.4249], ["N", 0.5, 0.5, 0.4249], ["N", 0.6667, 0.8333, 0.4249], ["N", 0.5, 0.0, 0.4249], ["N", 0.6667, 0.3333, 0.4249], ["N", 0.8333, 0.6667, 0.4249], ["N", 0.8333, 0.1667, 0.4249], ["Ga", 0.0, 0.5, 0.3825], ["Ga", 0.1667, 0.8333, 0.3825], ["Ga", 0.0, 0.0, 0.3825], ["Ga", 0.1667, 0.3333, 0.3825], ["Ga", 0.3333, 0.6667, 0.3825], ["Ga", 0.3333, 0.1667, 0.3825], ["Ga", 0.5, 0.5, 0.3825], ["Ga", 0.6667, 0.8333, 0.3825], ["Ga", 0.5, 0.0, 0.3825], ["Ga", 0.6667, 0.3333, 0.3825], ["Ga", 0.8333, 0.6667, 0.3825], ["Ga", 0.8333, 0.1667, 0.3825], ["N", 0.1667, 0.6667, 0.3687], ["N", 0.3333, 1.0, 0.3687], ["N", 0.1667, 0.1667, 0.3687], ["N", 0.3333, 0.5, 0.3687], ["N", 0.5, 0.8333, 0.3687], ["N", 0.5, 0.3333, 0.3687], ["N", 0.6667, 0.6667, 0.3687], ["N", 0.8333, 1.0, 0.3687], ["N", 0.6667, 0.1667, 0.3687], ["N", 0.8333, 0.5, 0.3687], ["N", 0.0, 0.8333, 0.3687], ["N", 1.0, 0.3333, 0.3687], ["H", 0.3333, 1.0, 0.3466], ["H", 0.1667, 0.1667, 0.3466], ["H", 0.3333, 0.5, 0.3466], ["H", 0.5, 0.8333, 0.3466], ["H", 0.6667, 0.6667, 0.3466], ["H", 0.6667, 0.1667, 0.3466], ["H", 0.8333, 0.5, 0.3466], ["H", 0.0, 0.8333, 0.3466], ["H", 1.0, 0.3333, 0.3466], ["Ga", 0.0005, 0.4984, 0.9989], ["Ga", 0.1659, 0.8337, 0.9986], ["Ga", 0.9973, 0.9952, 0.0014], ["Ga", 0.1645, 0.3327, 0.0013], ["Ga", 0.333, 0.6675, 1.0], ["Ga", 0.3273, 0.1662, 0.0019], ["Ga", 0.503, 0.5034, 0.9997], ["Ga", 0.6679, 0.8339, 0.0008], ["Ga", 0.4998, 0.9984, 0.001], ["Ga", 0.6659, 0.3337, 0.0014], ["Ga", 0.8355, 0.6676, 0.9983], ["Ga", 0.8331, 0.1676, 0.0001], ["N", 0.1662, 0.6669, 0.0128], ["N", 0.3318, 1.0, 0.0137], ["N", 0.1627, 0.165, 0.0148], ["N", 0.3333, 0.4999, 0.0134], ["N", 0.4995, 0.8334, 0.0143], ["N", 0.4973, 0.3341, 0.0139], ["N", 0.6708, 0.6675, 0.014], ["N", 0.8335, 0.001, 0.0138], ["N", 0.6659, 0.1667, 0.0142], ["N", 0.8339, 0.5, 0.0129], ["N", 0.9999, 0.8309, 0.0142], ["N", 0.9997, 0.3338, 0.0146], ["Ga", 0.1665, 0.6668, 0.0555], ["Ga", 0.3326, 0.9993, 0.0561], ["Ga", 0.1659, 0.1665, 0.0568], ["Ga", 0.3336, 0.5001, 0.056], ["Ga", 0.4999, 0.8333, 0.0564], ["Ga", 0.4997, 0.3339, 0.0563], ["Ga", 0.668, 0.6668, 0.056], ["Ga", 0.8333, 0.0003, 0.0562], ["Ga", 0.6668, 0.1666, 0.0563], ["Ga", 0.834, 0.5008, 0.0557], ["Ga", 0.9999, 0.8324, 0.0561], ["Ga", 0.9998, 0.3336, 0.0563], ["N", 0.0, 0.5, 0.0701], ["N", 0.1667, 0.8333, 0.0701], ["N", 0.0, 0.0, 0.0701], ["N", 0.1667, 0.3333, 0.0701], ["N", 0.3333, 0.6667, 0.0701], ["N", 0.3333, 0.1667, 0.0701], ["N", 0.5, 0.5, 0.0701], ["N", 0.6667, 0.8333, 0.0701], ["N", 0.5, 0.0, 0.0701], ["N", 0.6667, 0.3333, 0.0701], ["N", 0.8333, 0.6667, 0.0701], ["N", 0.8333, 0.1667, 0.0701], ["Ga", 0.0, 0.5, 0.1125], ["Ga", 0.1667, 0.8333, 0.1125], ["Ga", 0.0, 0.0, 0.1125], ["Ga", 0.1667, 0.3333, 0.1125], ["Ga", 0.3333, 0.6667, 0.1125], ["Ga", 0.3333, 0.1667, 0.1125], ["Ga", 0.5, 0.5, 0.1125], ["Ga", 0.6667, 0.8333, 0.1125], ["Ga", 0.5, 0.0, 0.1125], ["Ga", 0.6667, 0.3333, 0.1125], ["Ga", 0.8333, 0.6667, 0.1125], ["Ga", 0.8333, 0.1667, 0.1125], ["N", 0.1667, 0.6667, 0.1263], ["N", 0.3333, 1.0, 0.1263], ["N", 0.1667, 0.1667, 0.1263], ["N", 0.3333, 0.5, 0.1263], ["N", 0.5, 0.8333, 0.1263], ["N", 0.5, 0.3333, 0.1263], ["N", 0.6667, 0.6667, 0.1263], ["N", 0.8333, 1.0, 0.1263], ["N", 0.6667, 0.1667, 0.1263], ["N", 0.8333, 0.5, 0.1263], ["N", 0.0, 0.8333, 0.1263], ["N", 1.0, 0.3333, 0.1263], ["Ga", 0.1667, 0.6667, 0.1687], ["Ga", 0.3333, 1.0, 0.1687], ["Ga", 0.1667, 0.1667, 0.1687], ["Ga", 0.3333, 0.5, 0.1687], ["Ga", 0.5, 0.8333, 0.1687], ["Ga", 0.5, 0.3333, 0.1687], ["Ga", 0.6667, 0.6667, 0.1687], ["Ga", 0.8333, 1.0, 0.1687], ["Ga", 0.6667, 0.1667, 0.1687], ["Ga", 0.8333, 0.5, 0.1687], ["Ga", 0.0, 0.8333, 0.1687], ["Ga", 1.0, 0.3333, 0.1687], ["N", 0.0, 0.5, 0.1825], ["N", 0.1667, 0.8333, 0.1825], ["N", 0.0, 0.0, 0.1825], ["N", 0.1667, 0.3333, 0.1825], ["N", 0.3333, 0.6667, 0.1825], ["N", 0.3333, 0.1667, 0.1825], ["N", 0.5, 0.5, 0.1825], ["N", 0.6667, 0.8333, 0.1825], ["N", 0.5, 0.0, 0.1825], ["N", 0.6667, 0.3333, 0.1825], ["N", 0.8333, 0.6667, 0.1825], ["N", 0.8333, 0.1667, 0.1825], ["Ga", 0.0, 0.5, 0.2249], ["Ga", 0.1667, 0.8333, 0.2249], ["Ga", 0.0, 0.0, 0.2249], ["Ga", 0.1667, 0.3333, 0.2249], ["Ga", 0.3333, 0.6667, 0.2249], ["Ga", 0.3333, 0.1667, 0.2249], ["Ga", 0.5, 0.5, 0.2249], ["Ga", 0.6667, 0.8333, 0.2249], ["Ga", 0.5, 0.0, 0.2249], ["Ga", 0.6667, 0.3333, 0.2249], ["Ga", 0.8333, 0.6667, 0.2249], ["Ga", 0.8333, 0.1667, 0.2249], ["N", 0.1667, 0.6667, 0.2388], ["N", 0.3333, 1.0, 0.2388], ["N", 0.1667, 0.1667, 0.2388], ["N", 0.3333, 0.5, 0.2388], ["N", 0.5, 0.8333, 0.2388], ["N", 0.5, 0.3333, 0.2388], ["N", 0.6667, 0.6667, 0.2388], ["N", 0.8333, 1.0, 0.2388], ["N", 0.6667, 0.1667, 0.2388], ["N", 0.8333, 0.5, 0.2388], ["N", 0.0, 0.8333, 0.2388], ["N", 1.0, 0.3333, 0.2388], ["H", 0.3333, 1.0, 0.2609], ["H", 0.1667, 0.1667, 0.2609], ["H", 0.3333, 0.5, 0.2609], ["H", 0.5, 0.8333, 0.2609], ["H", 0.6667, 0.6667, 0.2609], ["H", 0.6667, 0.1667, 0.2609], ["H", 0.8333, 0.5, 0.2609], ["H", 0.0, 0.8333, 0.2609], ["H", 1.0, 0.3333, 0.2609], ["O", 0.0363, 0.393, 0.8226], ["O", 0.0122, 0.9861, 0.9613], ["Ta", 0.2005, 0.3919, 0.8192], ["Ta", 0.2365, 0.8284, 0.727], ["O", 0.4772, 0.9309, 0.6493], ["Ta", 0.5238, 0.3884, 0.7649], ["O", 0.2807, 0.5284, 0.8543], ["O", 0.9018, 0.4809, 0.7737], ["O", 0.6019, 0.5191, 0.7968], ["O", 0.2771, 0.0555, 0.8073], ["O", 0.0295, 0.0322, 0.7464], ["O", 0.4467, 0.9681, 0.8159], ["O", 0.8347, 0.3218, 0.9092], ["O", 0.6867, 0.3286, 0.647], ["Ta", 0.1835, 0.0315, 0.6681], ["O", 0.0003, 0.4739, 0.9596], ["O", 0.1573, 0.1724, 0.6899], ["O", 0.6624, 0.5142, 0.6866], ["O", 0.424, 0.8722, 0.7135], ["O", 0.8683, 0.035, 0.7037], ["Ta", 0.8705, 0.5532, 0.7421], ["Sr", 0.7417, 0.4828, 0.9166], ["O", 0.356, 0.6742, 0.96], ["Ta", 0.2751, 0.8765, 0.7962], ["Ta", 0.1653, 0.0845, 0.7759], ["O", 0.8093, 0.5043, 0.8398], ["O", 0.2028, 0.931, 0.76], ["O", 0.4783, 0.4855, 0.7394], ["Ta", 0.6597, 0.5252, 0.8368], ["O", 0.6679, 0.4011, 0.7427], ["Ta", 0.1206, 0.1475, 0.9379], ["O", 0.9954, 0.9288, 0.7984], ["O", 0.1207, 0.4315, 0.9054], ["O", 0.5866, 0.8009, 0.9051], ["O", 0.018, 0.3362, 0.6946], ["Ta", 0.1439, 0.502, 0.6745], ["Ta", 0.199, 0.1057, 0.8743], ["O", 0.2917, 0.5462, 0.6994], ["O", 0.6448, 0.1814, 0.8448], ["O", 0.5099, 0.344, 0.8439], ["Ta", 0.5058, 0.6798, 0.9415], ["O", 0.792, 0.9618, 0.8661], ["Ta", 0.8544, 0.8813, 0.7318], ["Sr", 0.4514, 0.6803, 0.7504], ["O", 0.0217, 0.031, 0.6483], ["O", 0.5253, 0.1837, 0.9085], ["Ta", 0.9808, 0.1628, 0.6768], ["O", 0.34, 0.1713, 0.6489], ["Ta", 0.4109, 0.7871, 0.6765], ["O", 0.8737, 0.4741, 0.7036], ["O", 0.4199, 0.5428, 0.9091], ["O", 0.7008, 0.8537, 0.7499], ["Ta", 0.2671, 0.4266, 0.8877], ["Ta", 0.9608, 0.3234, 0.9349], ["Ta", 0.8816, 0.942, 0.8258], ["O", 0.4941, 0.016, 0.9609], ["Ta", 0.4832, 0.1584, 0.8283], ["O", 0.3159, 0.1665, 0.9602], ["Sr", 0.3902, 0.3896, 0.6897], ["O", 0.9835, 0.1586, 0.9176], ["O", 0.3394, 0.2245, 0.7595], ["O", 0.5215, 0.536, 0.9602], ["O", 0.13, 0.9959, 0.9115], ["O", 0.6552, 0.8249, 0.9615], ["O", 0.7411, 0.7477, 0.8371], ["O", 0.8599, 0.6734, 0.9584], ["O", 0.5489, 0.736, 0.6875], ["O", 0.1569, 0.3633, 0.6488], ["O", 0.1535, 0.8334, 0.959], ["Sr", 0.6788, 0.085, 0.8877], ["O", 0.8313, 0.0566, 0.8098], ["O", 0.3372, 0.0757, 0.8625], ["O", 0.989, 0.5125, 0.6489], ["O", 0.3151, 0.5144, 0.7931], ["O", 0.0699, 0.6691, 0.7336], ["O", 0.0391, 0.9998, 0.8537], ["O", 0.2087, 0.713, 0.6869], ["O", 0.861, 0.158, 0.6472], ["O", 0.1437, 0.3008, 0.9614], ["O", 0.8568, 0.7162, 0.7484], ["O", 0.7248, 0.8325, 0.6412], ["Ta", 0.7208, 0.7843, 0.8828], ["Ta", 0.6777, 0.6931, 0.6683], ["O", 0.2208, 0.963, 0.7029], ["O", 0.3073, 0.6426, 0.646], ["O", 0.8251, 0.6486, 0.6453], ["O", 0.0, 0.6747, 0.9068], ["Ta", 0.4801, 0.1629, 0.9457], ["Sr", 0.0496, 0.5756, 0.8562], ["Sr", 0.8044, 0.2634, 0.8], ["O", 0.156, 0.8809, 0.645], ["O", 0.52, 0.5413, 0.646], ["O", 0.6488, 0.5815, 0.8777], ["O", 0.6331, 0.3231, 0.9612], ["Ta", 0.8006, 0.4873, 0.6679], ["O", 0.8487, 0.807, 0.9102], ["O", 0.2247, 0.2802, 0.856], ["O", 0.3144, 0.79, 0.764], ["Ta", 0.0084, 0.8007, 0.933], ["O", 0.1469, 0.2198, 0.7989], ["O", 0.8379, 0.1842, 0.961], ["O", 0.1547, 0.7462, 0.8206], ["O", 0.5581, 0.2502, 0.7935], ["O", 0.8287, 0.7885, 0.6952], ["O", 0.2625, 0.2549, 0.907]]}, "definitions": "The barrier for holes is the channel's valence edge less the insulator's, and that for electrons is the insulator's conduction edge less the channel's. By our own rule, the glass's valence edge passes over one filled level for every 20 anions, which in oxides usually puts it 0.2 to 0.7 eV under the highest, and with nitrogen can put it further. Its conduction edge passes over up to as many empty levels that are spread over fewer than ten atoms.", "run_times": ["r²SCAN and HSE06 on the channel's crystal (4 atoms): 11 s on 16 vCPUs (Intel Xeon).", "melt, quench and vibrations of the glass with PET-MAD, 6 runs (96 atoms): 1,939 to 2,238 s each on 4 vCPUs (AMD EPYC).", "r²SCAN relaxation of the glass in the DFT code, 6 runs (96 atoms): 175 to 608 s each on 16 vCPUs (AMD EPYC, Intel Xeon).", "levels of the glass in the DFT code, once with HSE06 and twice with dielectric-dependent PBE0, 6 runs (96 atoms): 215 to 542 s each on 16 vCPUs (AMD EPYC, Intel Xeon).", "melt and quench of the insulator on the channel with PET-MAD, 10 runs (273 atoms): 1,073 to 4,986 s each on 16 vCPUs (AMD EPYC).", "r²SCAN relaxation of the stack in the DFT code, 10 runs (363 atoms): 387 to 642 s each on 16 vCPUs (AMD EPYC, Intel Xeon)."]}